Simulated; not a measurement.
{"formula": "CsHoCdTe3", "space_group": "Cmcm", "property": "point defect", "of": {"defect": "N on Te's site", "site": ["Te", "8f", 0, 0.3758, 0.5442]}, "method": {"name": "DD-RSH-CAM supercell at one k-point, with the atoms held where r²SCAN+rVV10 left them after a search in PBEsol, and corrected for its size", "program": "VASP 6.6.1, with our DFT code for the band gap and the permittivities, and pydefect 0.10.1 for the correction", "known_error": "Four deep acceptors' levels were 0.4 to 1.2 eV deeper than measured."}, "notes": ["Charges from +1 to −1 were calculated, in a supercell of 48 atoms whose images lie 10.7 Å apart. There, at one mean-value k-point, away from Γ, VASP relaxed twelve defect structures with PBEsol, and then, with r²SCAN+rVV10, the best at each charge that the defect held. A relaxation stops, often at its first step in the second functional, once it is predicted to gain under 4 meV more in the first or 8 meV in the second, and that gain is counted. One that runs out of steps may have up to 50 meV left. The size correction (after Kumagai and Oba) uses a static permittivity of 7.3 to 14.3 by axis. Of two sites it is on the one that is lowest at a charge of −1, by 0.03 eV in PBEsol. Its other charges were started only there, and on another site its levels may differ.", "VASP then ran DD-RSH-CAM on four of the defect's structures and on the perfect cell, with the atoms held. Those are the states that were stable in r²SCAN or might become so, and the hybrid hasn't tested any other charge. The valence-band top is the perfect cell's highest level, moved by r²SCAN's step from its k-point to the true top, and the gap of 2.5 eV is DD-RSH-CAM's by our DFT code. These values leave out spin–orbit coupling, which narrows the ground state's gap by 0.25 eV. The 4f electrons of Ho are held in the core, so any band edge, level or trapping that they would bring is left out. DD-RSH-CAM's share of exact exchange falls from 100% at short range to 16% at long range, which is the inverse of the crystal's electronic permittivity, and is half way between at 0.4 Å.", "The remaining notes are on the crystal's structure and ground state.", "Ho is calculated as trivalent, with its 4f electrons held in the core, so their moment and levels are left out. Its PAW file is pslibrary's, regenerated with an added f projector that was set by agreement with VASP.", "The gap in r²SCAN+rVV10 is typically 20 to 30% too narrow, by our tests.", "With spin–orbit coupling a gap in r²SCAN+rVV10 is usually too narrow, so it needn't be nearer the real one than the gap without.", "The ground state's values with spin–orbit coupling are our DFT code's without it, plus the changes that VASP finds in r²SCAN, since our DFT code can't add it with our PAW files that hold 4f electrons in the core."], "caution": "Some of these results are doubtful; see the notes after them.", "values": {"host_band_gap_eV": 2.55, "stable_charges": [1, -1], "transition_levels": [{"charges": "+1/-1", "above_valence_band_eV": 0.63, "below_conduction_band_eV": 1.91}]}, "structure": {"cell": {"a": 4.476, "b": 16.729, "c": 11.731}, "sites": [["Cs", "4c", 0, 0.2512, 0.25], ["Ho", "4a", 0, 0, 0], ["Cd", "4c", 0, 0.5414, 0.25], ["Te", "4c", 0, 0.936, 0.25], ["Te", "8f", 0, 0.3758, 0.5442]], "relaxed_in": "r²SCAN+rVV10", "starting_structure": "a measured one from the Crystallography Open Database"}, "ground_state": {"method": "r²SCAN+rVV10", "program": "our DFT code", "energy_above_hull_meV_per_atom": 0, "magnetic_order_without_4f_moments": "none"}, "notes_on_the_results": {"notes": ["As the Fermi level rises through the gap, the defect's charge goes from +1 to −1. (+1/−1) lies 0.63 eV above the valence-band top and 1.91 eV below the conduction-band bottom. It takes more than one electron at once (negative U), and there the charge 0 lies 0.26 eV higher.", "Counting from the valence-band top, the study from r²SCAN+rVV10's energies, in HSE06's gap of 2.2 eV, has (+1/−1) at 0.29 eV. That puts (+1/−1) 1.90 eV below HSE06's conduction-band bottom.", "At a charge of −1, it has 2 Ho at 2.12 Å and 1 Cd at 2.19 Å, where Te had 1 Cd at 2.78 Å and 2 Ho at 3.10 Å, and lies 1.0 Å off the site. At a charge of +1, it has 1 Te at 2.17 Å, 2 Ho at 2.29 Å and 1 Cd at 2.37 Å, where Te had 1 Cd at 2.78 Å and 2 Ho at 3.10 Å, and lies 2.0 Å off the site.", "At a charge of +1 it has moved so far that it is really an interstitial beside a vacancy. Only the nearest neighbours are listed, so longer bonds may be left out.", "The remaining notes are on the crystal's structure and ground state.", "The ground state's band edges weren't searched for again with spin–orbit coupling, so its gap with that may be too wide."]}, "run_times": {"this_property": ["Our DFT code, r²SCAN DFPT permittivity and Born charges with their ground state (12 atoms, 48 k-points, 256-point k-mesh for the field's response in a reduced basis): 4.9 min on 16 vCPUs (AMD EPYC).", "Our DFT code, RPA@r²SCAN dielectric matrix at one q-point with its ground state (12 atoms, 3 k-points, 1,832 empty bands, 150 eV screening cutoff): 94 s on 16 vCPUs (Intel Xeon).", "Our DFT code, DD-RSH-CAM single point (12 atoms, 24 k-points): 2.3 min on 16 vCPUs (Intel Xeon).", "Our DFT code, DD-RSH-CAM's screened stand-in single point with band energies (12 atoms, 24 k-points, bands at 1 k-point): 4.4 min on 16 vCPUs (Intel Xeon).", "Our DFT code, r²SCAN single point, 2 runs (12 atoms): 14 s (24 k-points) and 29 s (120 k-points) on 4 vCPUs (Intel Xeon).", "Our DFT code, r²SCAN single point with band energies (12 atoms, 24 k-points, bands at 48 k-points): 6 s on 16 vCPUs (AMD EPYC).", "Our DFT code, r²SCAN single point with band energies, 2 runs (12 atoms): 20 s (24 k-points, bands at 8 k-points) and 31 s (81 k-points, bands at 4 k-points) on 4 vCPUs (Intel Xeon).", "Our DFT code, HSE06 single point with band energies (12 atoms, 24 k-points, bands at 1 k-point): 2.5 min on 16 vCPUs (AMD EPYC).", "Our DFT code, r²SCAN DFPT Γ-point phonons, permittivity and Born charges with their ground state (12 atoms, 48 k-points, 256-point k-mesh for the field's response in a reduced basis): 9.7 min on 16 vCPUs (AMD EPYC).", "pydefect, finite-size charge corrections, 16 runs: 2 to 4 s each on 4 vCPUs, summing to 39 s.", "Its runs, timed or not, include those on the perfect crystal, and the semilocal search for the defect's structures."]}}